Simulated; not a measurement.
{"formula": "Rb2W3O9(TeO3)", "space_group": "P31c", "property": "spontaneous polarisation and its reversal", "method": {"name": "r²SCAN, by the Berry phase along a path from a relaxed non-polar structure, at 0 K", "program": "The DFT code, with our own scripts for that structure, the path, the branch and the barrier", "known_error": "No measurement tests this route's polarisation, but those of 22 ferroelectric phases were typically 28% from the measured ones in our tests."}, "notes": ["The polarisation by this route is the change from the reference, a non-polar structure halfway to the reversed crystal, on the one branch that the Berry phase follows over 7 points of a path from there to the crystal, which are interpolated and not relaxed. It is the charge that this route carries, and one that moves other atoms, or turns whole molecules, can give another size or the opposite sign.", "The reference was relaxed with its symmetry held, and is given with its own axes, origin and order of sites.", "The reference is the top of the path. Another route could be easier.", "The ideal field comes from the path's steepest slope of the energy against the polarisation, with the whole crystal turning over at once. Real crystals switch at far lower fields, by moving the walls between domains, if they don't break down first.", "Of six far references that were found, DFT was given only the two that a learned potential, PET-OMat, chose after relaxing each itself. No value here is the potential's.", "References were sought only in the crystal's primitive cell. An antipolar order that needs a larger cell wasn't tried, and could lie far lower, even below the crystal.", "The values leave out spin–orbit coupling.", "The remaining notes are on the crystal's structure and ground state.", "In a wide-gap oxide of Ti, V, Nb, Ta, Mo or W, the gap in r²SCAN is typically 0 to 15% below the measured edge of absorption, by our tests.", "With spin–orbit coupling a gap in r²SCAN is usually too narrow, so it needn't be nearer the real one than the gap without."], "caution": "Some of these results are doubtful; see the notes after them.", "values": {"spontaneous_polarisation_μC_per_cm2": null, "switching_barrier_upper_bound_meV_per_atom": 90.4, "polar_well_depth_upper_bound_meV_per_atom": 90.4, "ideal_switching_field_upper_bound_MV_per_cm": 25.2, "polarisation_by_this_route_μC_per_cm2": 57.7, "its_components_along_the_axes_μC_per_cm2": {"c": -57.7}, "quanta_between_branches_μC_per_cm2": {"c": 34.6}, "shifts_along_the_polarisation_Å": {"Rb1": 0.52, "Rb2": 0.38, "W": 0.17, "Te": 0.28, "O1": -0.31, "O2": 0.3, "O3": 0.04, "O4": -0.03}, "reference_band_gap_eV": 1.71, "reference_energy_above_the_crystal_meV_per_atom": 90.4, "reference_structure": {"space_group": "P-62c", "cell": {"a": 7.399, "c": 11.889}, "sites": [["Rb", "4f", "1/3", "2/3", 0.0646], ["W", "6h", 0.328, 0.1325, 0.25], ["Te", "2a", 0, 0, 0], ["O", "6h", 0.1269, 0.8618, 0.25], ["O", "6h", 0.545, 0.4496, 0.25], ["O", "12i", 0.1412, 0.8471, 0.5937]]}}, "structure": {"cell": {"a": 7.315, "c": 12.216}, "sites": [["Rb", "2b", "1/3", "2/3", 0], ["Rb", "2b", "1/3", "2/3", 0.3826], ["W", "6c", 0.1452, 0.339, 0.7137], ["Te", "2a", 0, 0, 0.4549], ["O", "6c", 0.0881, 0.5487, 0.7534], ["O", "6c", 0.1273, 0.248, 0.2033], ["O", "6c", 0.1322, 0.2616, 0.8811], ["O", "6c", 0.1941, 0.3932, 0.5743]], "relaxed_in": "r²SCAN", "starting_structure": "a measured one from the Crystallography Open Database"}, "ground_state": {"method": "r²SCAN", "program": "dft", "energy_above_hull_meV_per_atom": 0, "magnetic_order": "none"}, "notes_on_the_results": {"notes": ["The polarisation is given as this route's and not as the crystal's, since the route breaks covalent bonds of O and Te, and so doesn't show that a field could reverse the crystal.", "The shifts of the crystal's sites run from the reference to the crystal, and are measured from the mean of the O atoms. The largest shift in any direction is 0.63 Å, of O.", "The path has a gap at every point that was calculated.", "Another reference, in space group P6_3/mmc, lies 106 meV per atom above the crystal. Its unrelaxed path's barrier is 106 meV per atom. It gives the same polarisation.", "The search went on to far references, which take a large shear, or a shift of over 1.2 Å for some atom or 0.56 Å as a root mean square, but any that DFT was given couldn't be relaxed, or changed too far as it relaxed.", "The remaining notes are on the crystal's structure and ground state.", "The crystal's relaxation moved far from the starting structure.", "The ground state's band edges weren't searched for again with spin–orbit coupling, so its gap with that may be too wide."]}, "run_times": {"this_property": ["r²SCAN relaxation, 6 runs (36 atoms): from 10 s (16 k-points, 2 steps) to 3.1 min (16 k-points, 32 steps) on 16 vCPUs, summing to 5.3 min.", "r²SCAN single point, 4 runs (36 atoms): from 7 s (100 k-points) to 32 s (72 k-points) on 16 vCPUs, summing to 76 s.", "r²SCAN single point with band energies, 4 runs (36 atoms, 18 k-points): from 11 s (bands at 22 k-points) to 24 s (bands at 12 k-points) on 16 vCPUs, summing to 66 s.", "r²SCAN single point with Berry-phase polarisation, 13 runs (36 atoms, 48 k-points): 46 to 61 s each on 4 vCPUs (Intel Xeon), summing to 12 min.", "The learned potential PET-OMat, screening of polarisation-switching paths (36 atoms, 6 paths): 70 s on 4 vCPUs (AMD EPYC).", "Together these used 2.9 vCPU-hours."]}}